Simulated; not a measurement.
{"formula": "Mn3Ga2O8", "space_group": "C2/m", "property": "phonon spectrum", "method": {"name": "harmonic phonons by finite displacements in r²SCAN+U", "program": "The DFT code for the forces and phonopy 4.13 for the interpolation, with our own scripts for the force constants and sums", "known_error": "In our tests of r²SCAN on magnetic insulators, mostly with a U, the highest optical frequency at Γ, without any longitudinal shift, was typically 1% from the measured one and at worst 35% (17 crystals), and the entropy, which lacks the spins' part, up to 22% too low (4)."}, "notes": ["The force constants are from frozen waves at 8 distinct wavevectors, on a superlattice that is at least 10 Å across.", "Its magnetic state has less symmetry than its space group, as has any distortion that comes with it, which can split modes, and where it makes two kinds of one named point, the softer is listed.", "The LO–TO splitting is from Born charges and ε∞ found by perturbation theory with PBEsol+U, on the crystal as relaxed in PBEsol+U, with a U of 3.9 eV on Mn, so the longitudinal modes and the highest frequency are less sure than the rest.", "The optical frequencies at Γ are without the shift of the longitudinal modes.", "The sums over the modes are given whether or not the crystal survives to each temperature, and leave out anharmonicity, thermal expansion and the spins' part.", "An instability between the calculated wavevectors could be missed, as could a weak one to a uniform strain.", "The Debye temperature is that of a Debye spectrum with the same mean frequency, and can lie far from the usual one, which rests on the sound waves.", "The dispersion's lines are in the reciprocal axes of the conventional cell, and run from Γ up to the wave that doubles the primitive cell. A point with * is interpolated, which is least sure for the lowest branches, and can make a real mode imaginary. At ζ = 0 the longitudinal modes have their shift for that direction. The moments make some equivalent directions unlike. Each line is only one of those, and its indices don't say which.", "Wavevectors q are in the reciprocal axes of the conventional cell.", "The remaining notes are on the crystal's structure and ground state.", "In our tests on oxides, the gap in r²SCAN with a U missed measured ones by 0.5 eV on average, and was about as often too wide as too narrow.", "r²SCAN+U can choose the wrong magnetic order, or give one to a crystal that really has none."], "values": {"has_imaginary_modes": false, "highest_frequency_cm-1": 797, "optical_frequencies_at_gamma_cm-1": [138, 152, 157, 161, 218, 220, 256, 269, 269, 276, 283, 314, 321, 337, 347, 377, 396, 418, 418, 423, 460, 486, 492, 511, 517, 532, 548, 549, 565, 618, 618, 624, 628, 688, 732, 767], "highest_longitudinal_frequency_at_gamma_cm-1": 797, "frequencies_at_zone_boundary_cm-1": {"q = (1, 0, 0)": [78, 84, 114, 126, 138, 155, 170, 212, 218, 225, 247, 249, 269, 276, 280, 308, 360, 384, 386, 387, 441, 447, 462, 470, 485, 503, 520, 522, 552, 556, 561, 565, 605, 614, 632, 670, 675, 770, 777], "q = (1, 0, 1/2)": [79, 119, 128, 137, 143, 156, 169, 192, 201, 226, 240, 240, 274, 290, 291, 301, 324, 380, 384, 408, 416, 449, 476, 478, 484, 520, 522, 530, 553, 555, 558, 567, 598, 622, 622, 679, 688, 742, 786], "q = (0, 0, 1/2)": [88, 95, 113, 131, 133, 150, 160, 192, 221, 246, 259, 266, 274, 285, 317, 319, 338, 356, 378, 396, 412, 423, 439, 475, 492, 510, 516, 530, 554, 558, 563, 571, 583, 610, 639, 645, 692, 770, 777], "q = (1/2, 1/2, 0)": [96, 118, 128, 130, 155, 159, 177, 205, 219, 226, 258, 259, 283, 288, 315, 347, 354, 355, 387, 398, 413, 414, 459, 464, 489, 494, 509, 510, 530, 547, 586, 591, 622, 630, 653, 679, 695, 740, 760], "q = (1/2, 1/2, 1/2)": [109, 115, 120, 136, 150, 182, 198, 213, 218, 232, 246, 247, 253, 294, 311, 335, 353, 362, 387, 401, 404, 420, 467, 475, 493, 495, 512, 525, 530, 556, 569, 593, 607, 637, 650, 675, 678, 741, 762]}, "dispersion_cm-1": {"(ζ, 0, 0)": {"ζ = 0": [0, 0, 0, 138, 152, 157, 161, 220, 220, 256, 269, 276, 283, 295, 320, 321, 346, 347, 377, 396, 418, 423, 460, 470, 486, 510, 512, 522, 532, 549, 565, 568, 618, 618, 628, 642, 688, 767, 767], "ζ = 1/2*": [51, 59, 100, 133, 146, 151, 166, 194, 228, 231, 256, 261, 284, 289, 307, 310, 349, 359, 390, 404, 424, 429, 462, 468, 487, 511, 515, 520, 543, 555, 562, 565, 609, 617, 629, 655, 685, 767, 773], "ζ = 1": [78, 84, 114, 126, 138, 155, 170, 212, 218, 225, 247, 249, 269, 276, 280, 308, 360, 384, 386, 387, 441, 447, 462, 470, 485, 503, 520, 522, 552, 556, 561, 565, 605, 614, 632, 670, 675, 770, 777]}, "(0, ζ, 0)": {"ζ = 0": [0, 0, 0, 138, 152, 157, 162, 219, 220, 256, 269, 269, 283, 284, 314, 321, 337, 348, 377, 396, 418, 418, 423, 460, 486, 492, 517, 532, 545, 548, 549, 617, 618, 624, 628, 688, 715, 732, 767], "ζ = 1/2*": [81, 103, 131, 143, 147, 154, 186, 219, 220, 226, 244, 275, 277, 287, 296, 352, 357, 365, 384, 390, 413, 433, 445, 473, 484, 496, 502, 516, 530, 543, 583, 590, 618, 640, 646, 677, 708, 734, 761], "ζ = 1": [78, 84, 114, 126, 138, 155, 170, 212, 218, 225, 247, 249, 269, 276, 280, 308, 360, 384, 386, 387, 441, 447, 462, 470, 485, 503, 520, 522, 552, 556, 561, 565, 605, 614, 632, 670, 675, 770, 777]}, "(0, 0, ζ)": {"ζ = 0": [0, 0, 0, 138, 157, 160, 161, 219, 220, 256, 269, 276, 283, 286, 321, 321, 345, 347, 377, 396, 418, 421, 424, 460, 486, 511, 517, 532, 540, 549, 565, 589, 618, 618, 626, 628, 688, 767, 773], "ζ = 1/4*": [51, 58, 90, 134, 147, 152, 161, 198, 236, 236, 265, 275, 284, 286, 320, 327, 330, 352, 378, 397, 417, 423, 428, 468, 486, 514, 520, 530, 541, 553, 564, 581, 600, 613, 633, 640, 690, 768, 775], "ζ = 1/2": [88, 95, 113, 131, 133, 150, 160, 192, 221, 246, 259, 266, 274, 285, 317, 319, 338, 356, 378, 396, 412, 423, 439, 475, 492, 510, 516, 530, 554, 558, 563, 571, 583, 610, 639, 645, 692, 770, 777]}}, "density_of_states": {"bin_width_cm-1": 40, "percent_of_modes": [0, 1, 5, 8, 5, 7, 8, 5, 5, 7, 6, 5, 8, 8, 5, 6, 4, 3, 2, 3]}, "mean_frequency_cm-1": 399, "mean_frequency_by_element_cm-1": {"Mn": 304, "Ga": 232, "O": 477}, "debye_temperature_of_the_mean_frequency_K": 766, "widest_gap_cm-1": 13, "branch_groups": [{"branches": 37, "range_cm-1": [0, 716], "kinetic_energy_percent": {"O": 60, "Mn": 24, "Ga": 16}}, {"branches": 2, "range_cm-1": [729, 797], "kinetic_energy_percent": {"O": 89}}], "zero_point_energy_meV_per_atom": 74.2, "vibrational_free_energy_meV_per_atom": {"50 K": 74, "100 K": 73, "200 K": 66, "298 K": 53, "600 K": -23, "1000 K": -177}, "vibrational_entropy_J_per_K_mol_atoms": {"50 K": 0.7, "100 K": 3.3, "200 K": 10.0, "298 K": 16.3, "600 K": 30.9, "1000 K": 42.9}, "isochoric_heat_capacity_J_per_K_mol_atoms": {"50 K": 1.9, "100 K": 6.1, "200 K": 13.6, "298 K": 18.1, "600 K": 22.8, "1000 K": 24.1}, "isochoric_specific_heat_at_298_K_J_per_g_K": 0.544, "mean_on_site_force_constant_N_per_m": {"Mn": 397, "Ga": 282, "O": 241}, "rms_displacement_along_one_axis_at_298_K_Å": {"Mn": 0.069, "Ga": 0.067, "O": 0.075}, "rms_displacement_along_one_axis_at_0_K_Å": {"Mn": 0.038, "Ga": 0.037, "O": 0.052}, "rms_displacement_by_axis_at_298_K_Å": {"Mn": {"a": 0.079, "b": 0.056, "c": 0.068}, "Ga": {"a": 0.066, "b": 0.06, "c": 0.073}, "O": {"a": 0.079, "b": 0.067, "c": 0.078}}}, "structure": {"cell": {"a": 9.516, "b": 5.592, "c": 5.311, "beta": 92.54}, "sites": [["Mn", "2a", 0, 0, 0], ["Mn", "4h", 0, 0.2524, 0.5], ["Ga", "4i", 0.2942, 0, 0.9292], ["O", "4i", 0.0907, 0, 0.325], ["O", "4i", 0.3928, 0, 0.6389], ["O", "8j", 0.1319, 0.2274, 0.882]], "relaxed_in": "r²SCAN+U (U = 1.7 eV on Mn)", "starting_structure": "a calculated one from the Alexandria database"}, "ground_state": {"method": "r²SCAN+U", "program": "dft", "energy_above_hull_meV_per_atom": 12, "magnetic_order": "antiferromagnetic"}, "notes_on_the_results": {"notes": ["The zone's boundary is listed only where a wave doubles the cell. The softest mode there has 62% of its kinetic energy on Mn and 35% on O, and moves the atoms mostly along b.", "The forces are those of its calculated antiferromagnetic order at 0 K."]}, "run_times": {"this_property": ["r²SCAN+U single point, 190 runs (spin-polarised): from 16 s (26 atoms, 96 k-points) to 65 s (52 atoms, 48 k-points) on 16 vCPUs (AMD EPYC), summing to 2.3 h.", "PBEsol+U single point, 3 runs (26 atoms, spin-polarised): from 6 s (32 k-points) to 18 s (147 k-points) on 16 vCPUs (AMD EPYC), summing to 31 s.", "PBEsol+U search for the lowest filling of the orbitals (26 atoms, 8 k-points, spin-polarised, light settings): 13 s on 4 vCPUs (AMD EPYC 7R13).", "PBEsol+U relaxation (26 atoms, 32 k-points, spin-polarised, 5 steps): 4 s on one H100 GPU.", "PBEsol+U single point with band energies (26 atoms, 147 k-points, bands at 132 k-points, spin-polarised): 37 s on 16 vCPUs (AMD EPYC).", "PBEsol+U single point with band energies (26 atoms, 147 k-points, bands at 36 k-points, spin-polarised): 49 s on 4 vCPUs (Intel Xeon 6975P-C).", "PBEsol+U DFPT permittivity and Born charges with their ground state (26 atoms, 90 k-points, 360-point k-mesh for the field's response in a reduced basis, spin-polarised): 19 min on 32 vCPUs (Intel Xeon).", "phonopy, phonon spectrum and thermal properties from given force constants (13 atoms): 26 s on 4 vCPUs (Intel Xeon).", "phonopy, phonon density of states from given force constants (13 atoms): 11 s on 4 vCPUs (Intel Xeon).", "phonopy, phonon dispersion from given force constants (13 atoms): 2 s on 4 vCPUs (Intel Xeon).", "Together these used 47 vCPU-hours and 4 s of an H100."]}}